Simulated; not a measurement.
{"formula": "CsKRe2O8", "space_group": "R-3m", "property": "orbital make-up of the electronic states", "method": {"name": "r²SCAN, with Löwdin's projections of the states", "program": "our DFT code", "known_error": "In our tests on 61 crystals, our DFT code and VASP agreed within 0.05 eV on a centre and 1 point on a share nine times in ten, but another choice of orbitals often changes a share by 10 to 60% of itself, and typically moves a centre by 0.1 eV, or by 0.3 for an early metal's d and 0.7 for a metal's p."}, "notes": ["Our DFT code projects the states on free atoms' orbitals, made orthogonal by Löwdin's method, and our own script averages over energy, so counts and shares are approximate.", "A shell's centre is the mean energy of the middle 80% of its filled states, over all its element's atoms, and its marks are the means around their 10% and 90% points. Its count includes its share of the bonds, so a formally empty shell has one too.", "What a shell has below the lowest energy that is counted, as in the 2s bands of N, O and F, is left out, so its count can be short.", "Energies are from the valence-band top, and states are counted down to −12 eV, or −17 for Cs 5p and K 3p. A shell may have gaps between its marks, so its centre is a mean and needn't be a level. Weight in a distant band can pull a mark far out, and the centre too.", "The shares of the highest filled and the lowest empty state are means over any states that are degenerate with them. Those within 0.3 eV can differ, since a flatter band nearby can outweigh that state.", "The rest of the states lies in shells that aren't named, such as most elements' outer s, or in no orbital, as between the atoms. Most metals' empty p shells aren't projected on, so their neighbours' counts and shares take in part of that weight.", "The empty d shell of Cs isn't projected on, so the other atoms' shares take in part of that weight.", "These states are calculated without spin–orbit coupling, which would split Cs 5p and Re 5d.", "The remaining notes are on the crystal's structure and ground state.", "The gap in r²SCAN is typically 20 to 30% too narrow, by our tests."], "values": {"filled_shells": {"Cs 5p": {"electrons_per_atom": 6.0, "centre_eV": -4.97, "lower_mark_eV": -5.2, "upper_mark_eV": -3.7}, "K 3p": {"electrons_per_atom": 6.0, "centre_eV": -10.22, "lower_mark_eV": -10.3, "upper_mark_eV": -10.1}, "Re 5d": {"electrons_per_atom": 3.9, "centre_eV": -3.73, "lower_mark_eV": -4.1, "upper_mark_eV": -3.5}, "O 2p": {"electrons_per_atom": 4.7, "centre_eV": -1.56, "lower_mark_eV": -3.8, "upper_mark_eV": -0.2}}, "shares_within_0.3_eV_of_the_valence_band_top_percent": {"O 2p": 99, "the rest": 1}, "shares_within_0.3_eV_of_the_conduction_band_bottom_percent": {"Re 5d": 49, "O 2p": 46, "the rest": 5}, "shares_of_the_highest_filled_state_percent": {"O 2p": 99, "the rest": 1}, "shares_of_the_lowest_empty_state_percent": {"Re 5d": 49, "O 2p": 41, "the rest": 10}}, "structure": {"cell": {"a": 6.143, "c": 21.232}, "sites": [["Cs", "3a", 0, 0, 0], ["K", "3b", 0, 0, 0.5], ["Re", "6c", 0, 0, 0.2318], ["O", "6c", 0, 0, 0.1501], ["O", "18h", 0.1532, 0.8468, 0.2588]], "relaxed_in": "r²SCAN", "starting_structure": "a calculated one from the Alexandria database"}, "ground_state": {"method": "r²SCAN", "program": "our DFT code", "energy_above_hull_meV_per_atom": 25, "magnetic_order": "none"}, "notes_on_the_results": {"notes": ["The highest energy at which Cs 5p holds most of the states is −4.94 eV, and the next band begins 0.75 eV above that. The highest energy at which K 3p holds most of the states is −10.09 eV, and the next band begins 4.85 eV above that.", "The remaining notes are on the crystal's structure and ground state.", "The crystal's relaxation began in space group C2/m with 12 atoms in the primitive cell, and ended within 0.03 Å of the higher symmetry of space group R-3m."]}, "run_times": {"this_property": ["Our DFT code, r²SCAN single point with density of states (12 atoms, 6×6×6 k-mesh, 12×12×12 k-mesh for the density of states): 40 s on 16 vCPUs (Intel Xeon)."]}}